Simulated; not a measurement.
{"formula": "GaAl2N3", "space_group": "Cm", "property": "piezoelectric response", "method": {"name": "r²SCAN, from the Berry phases and stresses of strained cells, the Born charges and the vibrations at Γ, at 0 K", "program": "dft", "known_error": "In our tests of r²SCAN on three crystals like wurtzite, d₃₃ was 2 to 20% from the measured one, and a soft crystal's coefficients, or those whose electrons' and atoms' parts largely cancel, can be much further off."}, "notes": ["The coefficients are the independent ones of one domain, in Voigt's notation, with x along a and y in the plane of a and b. e is for a held strain, and d for a free crystal.", "The remaining notes are on the crystal's structure and ground state.", "The gap in r²SCAN is typically 20 to 30% too narrow, by our tests."], "values": {"largest_longitudinal_e_C_per_m2": 1.17, "largest_longitudinal_d_pC_per_N": 3.8, "largest_shear_d_pC_per_N": 4.9, "size_of_hydrostatic_d_pC_per_N": 0.4, "largest_longitudinal_g_mV_m_per_N": 42.0, "largest_thickness_coupling_k2_percent": 3.9, "largest_shear_thickness_coupling_k2_percent": 4.1, "largest_clamped_film_e31f_C_per_m2": 0.83, "largest_harvesting_figure_GPa": 7.9, "e_C_per_m2": {"e11": 0.57, "e12": -0.45, "e13": -0.01, "e15": -0.71, "e24": 0.18, "e26": -0.26, "e31": -0.61, "e32": 0.29, "e33": 0.28, "e35": 0.17}, "d_pC_per_N": {"d11": 1.7, "d12": -1.5, "d13": 0.1, "d15": -4.8, "d24": 1.6, "d26": -2.4, "d31": -2.3, "d32": 1.0, "d33": 1.2, "d35": 0.7}, "elastic_constants_GPa": {"C11": 372, "C12": 111, "C13": 125, "C22": 393, "C23": 128, "C33": 370, "C44": 122, "C55": 136, "C66": 117, "C15": -19.2, "C25": 15.9, "C35": 14.6, "C46": 7.4}}, "structure": {"cell": {"a": 11.475, "b": 3.131, "c": 7.413, "beta": 104.81}, "sites": [["Ga", "2a", 0, 0, 0], ["Ga", "2a", 0.3325, 0, 0.6641], ["Al", "2a", 0.0556, 0, 0.6086], ["Al", "2a", 0.3866, 0, 0.2773], ["Al", "2a", 0.6655, 0, 0.3324], ["Al", "2a", 0.7208, 0, 0.945], ["N", "2a", 0.1282, 0, 0.8691], ["N", "2a", 0.1784, 0, 0.4784], ["N", "2a", 0.4621, 0, 0.5367], ["N", "2a", 0.5144, 0, 0.1574], ["N", "2a", 0.7913, 0, 0.2067], ["N", "2a", 0.8451, 0, 0.8202]], "relaxed_in": "r²SCAN", "starting_structure": "a calculated one from the Materials Project"}, "ground_state": {"method": "r²SCAN", "program": "dft", "energy_above_hull_meV_per_atom": 6, "magnetic_order": "none"}, "notes_on_the_results": {"notes": ["The longitudinal e is largest in size along (x, y, z) = (−0.88, 0.00, 0.47), at −1.17 C/m². Of that, +0.58 comes from the electrons with the atoms held, and −1.75 from the atoms' shifts, to which the vibration at 605 cm⁻¹ (60% N and 39% Al, by kinetic energy) gives −1.31.", "A plate's most nearly longitudinal thickness vibration has a coupling k² of up to 3.9%, with the plate's normal along (x, y, z) = (−0.88, 0.00, 0.47). Along it, the static permittivity with the cell held is 9.5, and the stiffness against stretching is 400 GPa. A shear thickness vibration's k² is up to 4.1%, with the normal along (x, y, z) = (−0.60, 0.50, 0.62).", "In a film that its substrate holds in the plane, the transverse coefficient e₃₁,f, which is the charge on its faces for a stretch in the plane, is up to 0.83 C/m² in size, with the film's normal along (x, y, z) = (−0.87, 0.00, 0.49). The harvesting figure e₃₁,f²/ε is up to 7.9 GPa, with the normal along (x, y, z) = (−0.87, 0.00, 0.49), where the film's relative permittivity is 9.9.", "In size, the largest longitudinal d is 3.8 pC/N, along (x, y, z) = (−0.88, 0.00, 0.47). The largest voltage coefficient g of a plate with electrodes on its faces, which is d over the free crystal's permittivity, both along its normal, is 42.0 mV m/N, along (x, y, z) = (−0.88, 0.00, 0.47). The largest shear coefficient of any cut is 4.9 pC/N in size, with the field along (x, y, z) = (−0.63, 0.47, 0.62), and the shear in a plane that contains the field. The hydrostatic coefficient, which is the polarisation that an equal pressure on all sides gives, is 0.4 pC/N in size."]}, "run_times": {"this_property": ["r²SCAN DFPT Γ-point phonons, permittivity and Born charges with their ground state (12 atoms, 81 k-points, 160-point k-mesh for the field's response in a reduced basis): 2.9 min on 16 vCPUs (AMD EPYC).", "r²SCAN single point with Berry-phase polarisation, 5 runs (12 atoms, 256 k-points): 21 to 23 s each on 4 vCPUs (AMD EPYC), summing to 1.9 min.", "r²SCAN single point with Berry-phase polarisation, 4 runs (12 atoms, 256 k-points): 11 to 19 s each on 16 vCPUs (AMD EPYC), summing to 53 s.", "Together these used 68 vCPU-minutes."]}}